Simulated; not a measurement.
{"formula": "NaPb2GaBr6", "space_group": "R3", "property": "orbital make-up of the electronic states", "method": {"name": "r²SCAN+rVV10, with Löwdin's projections of the states", "program": "our DFT code", "known_error": "In our tests on 61 crystals, our DFT code and VASP agreed within 0.05 eV on a centre and 1 point on a share nine times in ten, but another choice of orbitals often changes a share by 10 to 60% of itself, and typically moves a centre by 0.1 eV, or by 0.3 for an early metal's d and 0.7 for a metal's p."}, "notes": ["Our DFT code projects the states on free atoms' orbitals, made orthogonal by Löwdin's method, and our own script averages over energy, so counts and shares are approximate.", "A shell's centre is the mean energy of the middle 80% of its filled states, over all its element's atoms, and its marks are the means around their 10% and 90% points. Its count includes its share of the bonds, so a formally empty shell has one too.", "Energies are from the valence-band top, and states are counted down to −17 eV. A shell may have gaps between its marks, so its centre is a mean and needn't be a level. Weight in a distant band can pull a mark far out, and the centre too.", "The shares of the highest filled and the lowest empty state are means over any states that are degenerate with them. Those within 0.3 eV can differ, since a flatter band nearby can outweigh that state.", "The rest of the states lies in shells that aren't named, such as most elements' outer s, or in no orbital, as between the atoms. Most metals' empty p shells aren't projected on, so their neighbours' counts and shares take in part of that weight.", "These states are calculated without spin–orbit coupling, which would split Br 4p and Pb 6p.", "The remaining notes are on the crystal's structure and ground state.", "Without spin–orbit coupling, the gap in r²SCAN+rVV10 of a halide of Tl or Pb is typically about 10% too narrow.", "With spin–orbit coupling a gap in r²SCAN+rVV10 is usually too narrow, so it needn't be nearer the real one than the gap without."], "values": {"filled_shells": {"Pb 6s": {"electrons_per_atom": 2.0, "centre_eV": -7.06, "lower_mark_eV": -8.4, "upper_mark_eV": -1.3}, "Pb 6p": {"electrons_per_atom": 1.3, "centre_eV": null, "lower_mark_eV": null, "upper_mark_eV": -2.2}, "Ga 4s": {"electrons_per_atom": 2.0, "centre_eV": -2.9, "lower_mark_eV": -4.8, "upper_mark_eV": -0.2}, "Ga 4p": {"electrons_per_atom": 0.9, "centre_eV": null, "lower_mark_eV": null, "upper_mark_eV": -2.0}, "Br 4p": {"electrons_per_atom": 5.4, "centre_eV": -2.26, "lower_mark_eV": -3.7, "upper_mark_eV": -1.2}}, "shares_within_0.3_eV_of_the_valence_band_top_percent": {"Br 4p": 58, "Ga 4s": 37, "Pb 6s": 2, "Pb 6p": 1, "the rest": 2}, "shares_within_0.3_eV_of_the_conduction_band_bottom_percent": {"Pb 6p": 72, "Br 4p": 9, "Ga 4p": 7, "the rest": 12}, "shares_of_the_highest_filled_state_percent": {"Br 4p": 59, "Ga 4s": 35, "Pb 6s": 3, "Pb 6p": 1, "the rest": 2}, "shares_of_the_lowest_empty_state_percent": {"Pb 6p": 75, "Br 4p": 7, "Ga 4p": 5, "the rest": 12}}, "structure": {"cell": {"a": 7.566, "c": 20.517}, "sites": [["Na", "3a", 0, 0, 0], ["Pb", "3a", 0, 0, 0.1941], ["Pb", "3a", 0, 0, 0.6896], ["Ga", "3a", 0, 0, 0.4954], ["Br", "9b", 0.0097, 0.3199, 0.5977], ["Br", "9b", 0.037, 0.6747, 0.762]], "relaxed_in": "r²SCAN+rVV10", "starting_structure": "a calculated one from the Alexandria database"}, "ground_state": {"method": "r²SCAN+rVV10", "program": "our DFT code", "energy_above_hull_meV_per_atom": 82, "magnetic_order": "none"}, "notes_on_the_results": {"notes": ["Part of Pb 6p lies far down, among the s bands, which pull its lower mark down to −14.4 eV, and can pull its centre too, which comes out at −4.30 eV, so neither is given as a value.", "Part of Ga 4p lies far down, among the s bands, which pull its lower mark down to −14.5 eV, and can pull its centre too, which comes out at −4.47 eV, so neither is given as a value."]}, "run_times": {"this_property": ["Our DFT code, r²SCAN+rVV10 single point with density of states (10 atoms, 4×4×4 k-mesh, 9×9×9 k-mesh for the density of states): 57 s on 16 vCPUs (Intel Xeon)."]}}